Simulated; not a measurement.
{"formula": "ZnPuF6·3H2O", "space_group": "C2/c", "property": "band gap", "method": {"name": "HSE06, without phonons or spin–orbit coupling", "program": "dft", "known_error": "We have no test on such magnets, and in our tests on four magnetic dioxides of actinides HSE06 missed the measured gap by 0.3 eV on average."}, "notes": ["HSE06's band edges were sought on its k-mesh, at points where the ground state's bands lie at or near their edges, and where its own levels pointed to a narrower gap. So a place that symmetry doesn't fix is usually taken from those bands, and is only rough.", "Spin–orbit coupling, which is left out, splits a partly filled f shell, and may change this gap markedly.", "Coordinates of k are in the reciprocal axes of the conventional cell.", "The remaining notes are on the crystal's structure and ground state.", "A partly filled 5f shell has several states in r²SCAN, and a calculation can end in one that is up to 0.1 eV per atom above the lowest, with another gap and another ranking of the magnetic orders.", "r²SCAN puts the filled 5f levels of plutonium too high and the empty ones too low, so the real gap may be much wider than r²SCAN's, as it was by 1.5 to 2 eV in our tests of three dioxides.", "r²SCAN can choose the wrong magnetic order, or give one to a crystal that really has none."], "caution": "The crystal's structure or ground state is in some doubt; see the notes after the results.", "structure": {"cell": {"a": 12.041, "b": 6.928, "c": 7.88, "beta": 92.55}, "sites": [["Zn", "4c", 0.25, 0.25, 0], ["Pu", "4e", 0, 0.018, 0.25], ["O", "4e", 0, 0.375, 0.25], ["O", "8f", 0.1785, 0.4831, 0.5707], ["H", "8f", 0.0567, 0.4528, 0.1987], ["H", "8f", 0.1434, 0.3823, 0.5013], ["H", "8f", 0.2291, 0.4171, 0.6526], ["F", "8f", 0.0691, 0.1331, 0.5087], ["F", "8f", 0.1204, 0.2098, 0.8377], ["F", "8f", 0.1711, 0.1441, 0.2014]], "relaxed_in": "r²SCAN", "starting_structure": "a calculated one from the Open Quantum Materials Database"}, "values": {"band_gap_eV": 3.97, "gap_type": "direct", "valence_top_at": "near k = (0.88, 0.01, −0.13)", "conduction_bottom_at": "near k = (0.88, 0.01, −0.13)", "least_direct_gap_eV": 3.97, "band_gap_with_spin_orbit_eV": null}, "ground_state": {"method": "r²SCAN", "program": "dft", "energy_above_hull_meV_per_atom": 0, "band_gap_eV": 1.87, "band_gap_with_spin_orbit_eV": 1.77, "magnetic_order": "ferromagnetic", "kind_of_order_is_decided_in_this_method": false}, "notes_on_the_results": {"notes": ["Both edges belong to the majority spin.", "The valence bands are as high at the zone-boundary point k = (1, 0, 0), to within 0.01 eV.", "The conduction bands are as low at a point near k = (0.39, 0.28, −0.21), to within 0.01 eV.", "HSE06 with spin–orbit coupling isn't set up here for magnets. The change that the coupling makes in r²SCAN would leave a gap of 3.87 eV, but what it does to this partly filled shell there needn't hold in HSE06.", "The remaining notes are on the crystal's structure and ground state.", "The ground state's moments on plutonium are the spins alone, without the orbital moments that spin–orbit coupling brings. The real moments on plutonium, and their order, may be quite different, or they may vanish.", "The magnetic order is undecided, since the lowest states are too close to rank with confidence.", "A distortion to a lower symmetry strains the crystal by up to 0.7% and shifts atoms by up to 0.07 Å, which is averaged out in the structure that is given."]}, "run_times": {"this_property": ["HSE06 single point with band energies, 2 runs (34 atoms, 3×3×3 k-mesh, bands at 9 k-points, spin-polarised): 12 to 20 min each on 16 vCPUs (Intel Xeon).", "PBEsol+U single point, 2 runs (34 atoms, 12 k-points, spin-polarised): 45 to 90 s each on 4 vCPUs (Intel Xeon).", "PBEsol+U search for the lowest filling of the orbitals (34 atoms, 12 k-points, spin-polarised, light settings): 4.3 min on 4 vCPUs (Intel Xeon).", "Together these used 9.2 vCPU-hours."]}}